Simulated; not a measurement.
{"formula": "NdFeO3", "space_group": "Pnma", "property": "orbital make-up of the electronic states", "method": {"name": "r²SCAN+U (U = 2.5 eV on Fe), with Löwdin's projections of the states", "program": "our DFT code", "known_error": "In our tests on eleven compounds of Cr to Ni, VASP's U, which acts on other orbitals than our DFT code's, gave the d states 1 to 9 points more of the valence edge, in one made the lowest empty state another band's, and moved the d states' centre up by up to 0.4 eV and the anion's p down by up to 0.6 in the five where those were compared, while another choice of orbitals often changes a share by 10 to 60% of itself."}, "notes": ["Our DFT code projects the states on free atoms' orbitals, made orthogonal by Löwdin's method, and our own script averages over energy, so counts and shares are approximate.", "A shell's centre is the mean energy of the middle 80% of its filled states, over all its element's atoms, and its marks are the means around their 10% and 90% points. Its count includes its share of the bonds, so a formally empty shell has one too.", "What a shell has below the lowest energy that is counted, as in the 2s bands of N, O and F, is left out, so its count can be short.", "Energies are from the valence-band top, and states are counted down to −12 eV. A shell may have gaps between its marks, so its centre is a mean and needn't be a level. Weight in a distant band can pull a mark far out, and the centre too.", "The U lowers the filled states of the shell that it acts on and raises the empty ones, so these figures depend on its size.", "The shares of the highest filled and the lowest empty state are means over any states that are degenerate with them. Those within 0.3 eV can differ, since a flatter band nearby can outweigh that state.", "The rest of the states lies in shells that aren't named, such as most elements' outer s, or in no orbital, as between the atoms. Most metals' empty p shells aren't projected on, so their neighbours' counts and shares take in part of that weight.", "The d shell of Nd is wide enough to take in part of the neighbours' states, so its weight in the filled states can be too high.", "The remaining notes are on the crystal's structure and ground state.", "Nd is calculated as trivalent, with its 4f electrons held in the core, so their moment and levels are left out. Its PAW file is pslibrary's, regenerated with an added f projector that was set by agreement with VASP.", "In our tests on oxides, the gap in r²SCAN with a U missed measured ones by 0.5 eV on average, and was about as often too wide as too narrow.", "r²SCAN+U can choose the wrong magnetic order, or give one to a crystal that really has none."], "values": {"filled_shells": {"Nd 5d": {"electrons_per_atom": 1.2, "centre_eV": -3.01, "lower_mark_eV": -5.2, "upper_mark_eV": -1.4}, "Fe 3d": {"electrons_per_atom": 5.7, "centre_eV": -5.46, "lower_mark_eV": -6.5, "upper_mark_eV": -1.5}, "O 2p": {"electrons_per_atom": 5.0, "centre_eV": -2.47, "lower_mark_eV": -5.1, "upper_mark_eV": -0.8}}, "shares_within_0.3_eV_of_the_valence_band_top_percent": {"O 2p": 76, "Fe 3d": 18, "Nd 5d": 2, "the rest": 4}, "shares_within_0.3_eV_of_the_conduction_band_bottom_percent": {"Fe 3d": 88, "O 2p": 8, "Nd 5d": 3, "the rest": 1}, "shares_of_the_highest_filled_state_percent": {"O 2p": 79, "Fe 3d": 17, "Nd 5d": 1, "the rest": 3}, "shares_of_the_lowest_empty_state_percent": {"Fe 3d": 83, "Nd 5d": 8, "O 2p": 6, "the rest": 2}}, "structure": {"cell": {"a": 5.62, "b": 7.786, "c": 5.458}, "sites": [["Nd", "4c", 0.0526, 0.25, 0.4872], ["Fe", "4a", 0, 0, 0], ["O", "4c", 0.4758, 0.25, 0.5879], ["O", "8d", 0.2065, 0.5468, 0.7064]], "relaxed_in": "r²SCAN+U (U = 2.5 eV on Fe)", "starting_structure": "a measured one from the Crystallography Open Database"}, "ground_state": {"method": "r²SCAN+U", "program": "our DFT code", "energy_above_hull_meV_per_atom": 0, "magnetic_order_without_4f_moments": "antiferromagnetic"}, "run_times": {"this_property": ["Our DFT code, r²SCAN+U single point with density of states (20 atoms, 100 k-points, 700-point k-mesh for the density of states, spin-polarised): 82 s on 16 vCPUs (AMD EPYC)."]}}